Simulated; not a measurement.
{"material": "amorphous Zn₈₀Al₂₀ oxide", "nominal_atomic_percent": {"Al": 9.52, "O": 52.38, "Zn": 38.1}, "how_its_cells_were_made": "The learned potential PET-MAD-S 1.6 cooled 6 melts of about 104 atoms (starting temperature 2800 to 3100 K) at 63 to 69 K/ps, with its pressure corrected to DFT's, to 45% of their starting temperature, and then to 300 K in a few ps. VASP, in r²SCAN+rVV10 without spin, then relaxed each glass's atoms and volume at 0 K. Springs kept the hot anions from pairing. So fast a quench leaves more disorder than a real glass has, and the composition may really crystallise or unmix.", "cell": "Number 5 of 6. One cell's values scatter about the glass's.", "atoms_in_the_cell": {"Al": 10, "O": 55, "Zn": 40}, "structure": {"method": "A learned potential's quench, last relaxed in r²SCAN+rVV10 by our DFT code.", "cubic_cell_side_angstrom": 10.756, "positions_angstrom": {"Al": [[5.95, 8.39, 3.99], [7.89, 10.71, 6.92], [1.68, 6.59, 1.79], [5.03, 4.42, 5.24], [8.27, 7.62, 5.73], [10.51, 3.09, 10.56], [4.43, 8.75, 9.39], [5.5, 7.14, 6.81], [4.56, 5.91, 2.57], [3.2, 0.36, 8.3]], "O": [[9.09, 4.45, 7.29], [2.14, 0.72, 9.61], [2.9, 8.79, 10.24], [9.66, 6.55, 5.57], [0.88, 5.74, 3.11], [3.2, 5.73, 1.44], [6.71, 2.29, 8.57], [10.26, 9.52, 10.6], [4.0, 5.06, 3.97], [7.23, 7.01, 7.02], [4.69, 7.66, 2.96], [8.79, 7.17, 9.49], [3.28, 4.9, 8.95], [2.74, 10.05, 6.98], [9.35, 4.32, 10.07], [6.11, 5.36, 2.05], [4.75, 10.28, 8.57], [8.94, 5.45, 1.74], [6.29, 0.47, 6.2], [6.27, 9.92, 3.32], [4.78, 5.56, 6.54], [10.01, 1.8, 9.43], [5.33, 0.32, 0.39], [7.36, 2.9, 1.41], [5.09, 8.35, 5.57], [7.85, 10.26, 8.66], [6.74, 4.27, 4.87], [2.22, 8.18, 2.35], [6.7, 5.52, 9.78], [0.4, 0.36, 4.01], [2.31, 2.9, 3.1], [7.31, 7.34, 4.28], [9.04, 1.3, 6.82], [1.39, 3.75, 10.49], [5.42, 8.35, 0.03], [8.52, 1.12, 3.96], [7.64, 8.08, 1.4], [3.48, 10.63, 4.44], [10.11, 8.69, 3.14], [1.02, 1.63, 6.39], [10.34, 2.63, 1.55], [0.8, 6.66, 0.31], [5.5, 2.07, 3.15], [4.34, 2.85, 5.62], [3.93, 2.66, 0.45], [0.09, 9.63, 7.83], [1.84, 0.18, 1.51], [1.75, 4.56, 6.09], [8.47, 9.37, 5.87], [1.26, 6.6, 7.86], [9.98, 3.71, 4.5], [1.63, 8.17, 5.19], [4.65, 7.41, 8.31], [8.23, 0.06, 1.09], [3.66, 2.03, 7.95]], "Zn": [[3.78, 1.75, 3.88], [8.11, 5.73, 8.34], [8.58, 2.75, 8.2], [6.51, 9.81, 1.38], [9.02, 0.28, 10.12], [4.95, 5.56, 9.27], [3.38, 0.73, 0.51], [1.68, 5.77, 9.65], [5.65, 2.07, 1.16], [0.96, 1.61, 2.53], [0.05, 5.38, 6.79], [0.19, 7.25, 4.27], [9.61, 8.72, 8.87], [8.54, 4.57, 5.41], [9.76, 6.14, 0.08], [3.82, 8.4, 1.2], [6.26, 0.55, 9.39], [7.66, 6.55, 2.58], [2.51, 2.81, 6.51], [5.5, 2.16, 7.1], [10.04, 1.92, 5.2], [10.13, 4.34, 2.73], [9.27, 9.06, 1.42], [4.59, 10.19, 6.1], [9.32, 10.13, 4.23], [1.41, 8.45, 7.11], [8.68, 1.63, 2.1], [1.32, 9.88, 10.44], [2.04, 4.54, 4.19], [7.64, 4.45, 0.37], [1.02, 9.67, 2.72], [2.67, 3.78, 1.36], [2.98, 2.99, 9.5], [1.74, 0.05, 5.42], [2.92, 5.73, 7.15], [7.06, 7.38, 10.47], [3.17, 8.58, 4.15], [6.6, 0.84, 4.21], [6.63, 3.72, 3.03], [0.05, 0.8, 7.86]]}}, "density": {"method": "The volume that VASP's r²SCAN+rVV10 gave after the learned potential's quench.", "known_error": "It was 4% from the measured density (root mean square) in 45 oxide glasses and dense films.", "g_per_cm3": 5.02}, "thermal_conductivity": {"method": "Calculated by the harmonic theory of Allen and Feldman, in r²SCAN+rVV10 without spin, by our plane-wave PAW DFT code. That relaxed the cell's atoms again at its volume, to 0.003 eV/Å, and found its force constants by perturbation theory, at 500 eV and Γ. They were interpolated to 4×4×4 wavevectors, with the long-ranged forces of the Born charges. A mode's diffusivity sums its couplings to the others by the heat flux, and we gave that sum's delta function a Gaussian's standard deviation of 0.99 meV, which is four spacings of the lower half of the modes. The modes have Bose–Einstein statistics, and the structure is frozen at every temperature. Anharmonicity, the long free paths of sound waves, any electrons' heat and a film's interfaces are left out.", "known_error": "It usually reads low, and it failed its check on films. For about 55 bulk oxide glasses at room temperature, it gave a median 0.8 of the measured value, and 0.65 to 1.1 for eight in ten. About a quarter of those were measured as diffusivities, which we multiplied by our own heat capacities. For 19 oxide and nitride films the median was 0.8 too, but that range was 0.5 to 1.6, and it predicted the changes between one laboratory's films no better than assuming none. In–Zn and In–Ga–Zn oxides read 0.45 to 0.75, and no oxide of Hf or Zr could be checked. Other temperatures are nearly unchecked, and the cold values can be much lower still, as Si₃N₄'s was at 100 K.", "at_300_k_w_per_m_k": 0.761, "along_x_y_and_z_at_300_k_w_per_m_k": [0.786, 0.734, 0.765], "by_temperature_w_per_m_k": {"100 K": 0.449, "150 K": 0.577, "200 K": 0.663, "250 K": 0.721, "300 K": 0.761, "400 K": 0.811, "500 K": 0.838, "600 K": 0.854}}, "dielectric_response": {"method": "Perturbation theory in r²SCAN+rVV10 by our DFT code, on a shifted 2×2×2 mesh, with the ions' part from the harmonic modes at Γ. One soft mode can dominate that part in a cell.", "known_error": "These weren't themselves checked against measurements. In 356 oxide cells both constants were a median 2% above those of a method in VASP, whose static constant erred by about 25% against measured oxides. That one was 1.6 to 1.8 times too high for five of nine films with much La or Zr, and only 0.4 to 0.6 of the four highest measured constants, those of Nb₂O₅, SrTa₂O₆, LaLuO₃ and a bismuth borate.", "electronic_dielectric_constant": 3.8, "static_dielectric_constant": 14.0, "mean_born_charges_e": {"Al": 2.65, "O": -1.98, "Zn": 2.06}}, "run_times": ["r²SCAN+rVV10 relaxation, perturbation theory with a field and Allen–Feldman sums in our DFT code (105 atoms): 598 s on 16 vCPUs (AMD EPYC)."]}